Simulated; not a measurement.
{"material": "amorphous SiO₂/largely crystalline HfO₂ with an oxide layer of 75% Ba and 25% Sc", "family": "dipole layers between amorphous silica and largely crystalline hafnia", "design": {"dopant": "Ba", "codopant": "Sc", "share": 25}, "added_cations_1e14_per_cm2": {"Ba": 5.44, "Sc": 1.81}, "method": "Learned potentials made this structure. NEP89 quenched the two films, and PET-MAD relaxed them, and then, with every mass set to 25 u, melted the middle of the stack at 5000 K, held it at 3200 K for 4.5 ps, cooled it to 1400 K in 9 ps and then to 100 K, and relaxed it. r²SCAN at 500 eV (PAW, Γ point, dipole correction) then relaxed it for up to 12 steps, towards 0.12 eV/Å. Atoms tagged 0 stayed where the potentials put them, and those tagged 2 moved as one body. The undoped stacks' and crystalline oxides' values were calculated beforehand in the DFT code, with the same PAW files. A threshold shift is the vacuum step of a blank, which is the same stack with a layer of HfO₂, less this stack's.", "check_against_measurements": "This method missed its check: for six elements, differences between mean shifts were 0.32 V off, where 0.25 was allowed and predicting no change gives 0.44. That supports a large change's direction, and not its size. The other quantities are unchecked. No measured shift was compared for Ba. Measured with Sc alone, in other stacks: −0.05 V for a whole film of its oxide, with fixed charge taken out (Adachi et al., ECS Transactions 11(4), 157, 2007).", "limits": "There is no silicon channel, gate metal or fixed charge, and the layer was put at the interface by hand. The potentials have no explicit long-range electrostatics. PET-MAD's energies favour large dipoles more than r²SCAN's do, so it probably exaggerates differences between layers. The slab's free faces can set its gap. The melt's height is fixed by an assumed volume for each oxide, which the added thickness mostly repeats.", "note": "This is one small glass. Its step scatters from glass to glass by 0.6 to 1.2 V, depending on the layer, so only the mean of many is a prediction. A state's shares are as the DFT code divides it among the atoms, and another division would give other shares.", "zero_of_the_shifts": "The blank only adds HfO₂ to HfO₂, which should shift nothing, yet its vacuum step lies 0.26 ± 0.05 V from that of the stack with no layer, for an unknown cause. So the zero of these shifts is unsure by about that much, and those from the blank were mostly more negative than the measured ones.", "threshold_shift_of_all_cells_V": {"mean": -1.13, "standard_error": 0.088, "cells": 126, "mean_from_the_stack_with_no_layer": -0.873}, "r2SCAN": {"vacuum_step_hafnia_less_silica_eV": 0.078, "slab_gap_eV": 3.619, "highest_filled_state_shares": {"O": 0.95, "Si": 0.0, "Hf": 0.05, "Sc": 0.0, "Ba": 0.0}, "lowest_empty_state_shares": {"O": 0.6, "Si": 0.35, "Hf": 0.0, "Sc": 0.0, "Ba": 0.04}, "threshold_shift_V": -1.598, "largest_force_left_eV_per_angstrom": 0.209, "dopants": {"Ba": {"effective_coordination_number": 6.05, "oxygen_bond_angstrom": 2.76, "share_of_its_oxygens_on_Si": 0.64, "share_of_its_oxygens_on_Hf": 0.43}, "Sc": {"effective_coordination_number": 4.11, "oxygen_bond_angstrom": 2.036, "share_of_its_oxygens_on_Si": 0.62, "share_of_its_oxygens_on_Hf": 0.5}}, "Si_O_Si_bridges": 41, "oxygens_on_one_Si": 14, "O_O_bonds": 0}, "structure_from_the_learned_potentials": {"cell_angstrom": [10.5, 10.5, 30.0], "elements": "O Si O Si O O O Si O O Si Si O O Si Si O Si O Si O O O O O O Si O O Si Si O Si O O O O O O O O O Si O Si Si Si Si O O O O O O O O Si Si O O O O Si Si O O Si O O O O Si O O Hf O Hf O O O O O O O Hf Hf O Hf O O O O O O O O O O O Hf O Hf O O O Hf Hf O Hf O Hf O O O O Hf O O O O O Hf Hf Hf O Hf O Hf O O O O O Hf Hf O Hf Hf Hf O Hf O Hf O O O O Sc O O Ba Ba Ba Ba O O Ba O Ba O Sc", "tags": "10011010111001110001011000111001110010000001100101111000100010110011111012112111111111122212211122222221211122212221212122211111222121122221112211111111111111111", "positions_angstrom": [[6.109, 1.396, 12.392], [8.084, 5.656, 6.924], [2.458, 1.23, 8.121], [2.362, 0.198, 14.191], [4.354, 6.156, 10.282], [4.621, 7.228, 5.83], [2.171, 2.948, 10.202], [8.967, 0.831, 7.509], [3.92, 5.857, 12.964], [5.921, 8.57, 11.094], [1.964, 2.369, 11.808], [7.81, 8.662, 7.126], [7.625, 8.585, 8.759], [8.533, 6.652, 10.994], [3.024, 4.608, 13.689], [6.752, 9.313, 9.978], [8.011, 5.58, 8.553], [2.859, 3.557, 6.092], [8.404, 7.239, 6.598], [7.99, 6.164, 12.454], [5.014, 1.647, 7.567], [6.347, 6.028, 12.271], [0.32, 2.924, 12.046], [6.356, 9.006, 6.494], [0.539, 3.223, 8.289], [4.599, 8.04, 8.293], [5.105, 2.29, 11.419], [9.41, 4.284, 10.271], [8.322, 7.159, 13.645], [5.016, 5.669, 6.244], [3.93, 6.607, 8.719], [7.723, 10.422, 10.732], [1.248, 7.319, 9.644], [1.805, 1.412, 13.243], [9.648, 1.973, 6.56], [4.716, 5.544, 7.821], [1.219, 0.654, 10.852], [10.43, 6.488, 9.277], [6.643, 5.344, 6.16], [5.637, 10.237, 9.083], [2.336, 6.854, 8.477], [2.965, 3.714, 7.703], [6.07, 1.26, 8.714], [5.177, 3.885, 11.699], [4.91, 5.481, 11.679], [10.417, 3.417, 6.77], [4.815, 8.59, 6.764], [0.363, 6.429, 17.307], [9.85, 0.458, 8.803], [4.004, 3.755, 14.683], [8.353, 2.31, 11.591], [9.265, 0.239, 16.321], [2.624, 3.74, 12.439], [3.967, 4.629, 5.497], [7.546, 1.38, 8.067], [0.984, 8.976, 9.368], [7.664, 0.924, 12.034], [3.644, 0.997, 6.978], [3.87, 9.921, 6.548], [9.304, 4.615, 6.54], [3.668, 1.591, 11.552], [1.226, 3.705, 5.788], [9.077, 5.76, 9.754], [9.402, 3.525, 11.692], [8.76, 9.914, 6.721], [3.258, 1.998, 5.732], [0.544, 10.45, 9.663], [8.357, 0.301, 13.337], [5.819, 2.223, 9.956], [8.69, 4.66, 12.723], [0.496, 7.515, 16.123], [2.073, 2.758, 8.655], [1.697, 5.184, 14.417], [3.357, 9.071, 22.682], [9.007, 3.776, 19.368], [8.549, 7.852, 20.848], [1.604, 7.957, 22.967], [1.537, 7.535, 20.767], [1.606, 0.069, 20.058], [1.673, 2.568, 20.764], [3.894, 7.441, 18.531], [8.438, 5.407, 20.345], [5.009, 2.448, 20.604], [5.459, 2.249, 16.939], [1.835, 3.918, 18.803], [3.313, 6.716, 20.303], [9.408, 0.022, 19.234], [10.355, 0.044, 24.07], [8.604, 4.142, 24.496], [5.103, 4.141, 24.503], [5.106, 7.574, 20.875], [8.606, 1.336, 24.445], [1.607, 9.396, 24.494], [6.014, 5.171, 19.145], [0.277, 4.84, 19.796], [3.22, 4.834, 19.932], [10.354, 9.072, 22.681], [8.604, 9.394, 24.496], [5.104, 6.584, 24.446], [3.356, 5.291, 24.072], [10.352, 1.294, 22.485], [3.357, 0.041, 24.073], [1.602, 6.586, 24.439], [8.86, 2.56, 20.844], [1.601, 1.337, 24.442], [0.04, 1.221, 20.386], [10.179, 6.688, 20.384], [3.178, 9.498, 13.461], [6.855, 0.042, 24.072], [3.357, 3.822, 22.681], [8.603, 2.706, 22.97], [3.31, 2.357, 18.569], [6.851, 3.823, 22.682], [3.356, 1.295, 22.49], [5.105, 9.392, 24.499], [3.615, 2.614, 16.314], [6.849, 6.545, 22.49], [4.135, 10.298, 19.178], [6.852, 9.073, 22.68], [10.122, 7.341, 18.47], [10.354, 6.544, 22.486], [8.603, 7.957, 22.97], [6.853, 5.291, 24.074], [3.315, 1.208, 20.309], [1.704, 3.228, 16.744], [8.328, 0.903, 17.902], [1.717, 5.747, 17.819], [5.288, 9.076, 18.185], [1.608, 4.144, 24.496], [3.356, 6.545, 22.488], [5.108, 1.335, 24.448], [9.566, 2.782, 14.963], [8.606, 6.583, 24.44], [5.241, 6.191, 17.426], [6.903, 6.706, 20.346], [10.356, 3.82, 22.681], [5.105, 7.955, 22.971], [1.606, 2.706, 22.968], [10.356, 5.292, 24.069], [0.939, 10.083, 14.748], [5.365, 3.25, 18.771], [6.646, 7.562, 18.529], [5.104, 2.704, 22.973], [6.853, 1.297, 22.488], [6.503, 5.887, 15.98], [1.771, 7.348, 11.123], [4.251, 4.457, 17.386], [0.389, 4.072, 15.57], [3.129, 0.819, 15.504], [10.441, 2.468, 18.685], [6.946, 3.66, 14.988], [1.28, 9.674, 17.571], [5.492, 8.185, 13.882], [0.85, 7.607, 13.564], [6.865, 10.185, 17.739], [9.809, 5.227, 16.85], [8.242, 7.884, 16.345], [5.093, 8.215, 16.41], [3.525, 9.529, 10.876], [7.513, 2.806, 18.358], [9.858, 0.892, 14.54]]}, "structure_after_r2SCAN": {"cell_angstrom": [10.5, 10.5, 30.0], "elements": "O Si O Si O O O Si O O Si Si O O Si Si O Si O Si O O O O O O Si O O Si Si O Si O O O O O O O O O Si O Si Si Si Si O O O O O O O O Si Si O O O O Si Si O O Si O O O O Si O O Hf O Hf O O O O O O O Hf Hf O Hf O O O O O O O O O O O Hf O Hf O O O Hf Hf O Hf O Hf O O O O Hf O O O O O Hf Hf Hf O Hf O Hf O O O O O Hf Hf O Hf Hf Hf O Hf O Hf O O O O Sc O O Ba Ba Ba Ba O O Ba O Ba O Sc", "tags": "10011010111001110001011000111001110010000001100101111000100010110011111012112111111111122212211122222221211122212221212122211111222121122221112211111111111111111", "positions_angstrom": [[6.145, 1.376, 12.377], [8.084, 5.656, 6.924], [2.458, 1.23, 8.121], [2.441, 0.231, 14.203], [4.365, 6.149, 10.251], [4.621, 7.228, 5.83], [2.146, 2.882, 10.206], [8.967, 0.831, 7.509], [3.95, 5.896, 12.881], [5.91, 8.552, 11.071], [1.953, 2.39, 11.84], [7.81, 8.662, 7.126], [7.625, 8.585, 8.759], [8.535, 6.676, 10.952], [3.071, 4.669, 13.629], [6.756, 9.314, 9.983], [8.011, 5.58, 8.553], [2.859, 3.557, 6.092], [8.404, 7.239, 6.598], [7.997, 6.182, 12.405], [5.014, 1.647, 7.567], [6.375, 6.01, 12.196], [0.274, 2.864, 12.047], [6.356, 9.006, 6.494], [0.539, 3.223, 8.289], [4.599, 8.04, 8.293], [5.115, 2.279, 11.447], [9.473, 4.303, 10.248], [8.321, 7.214, 13.557], [5.016, 5.669, 6.244], [3.93, 6.607, 8.719], [7.742, 10.4, 10.751], [1.248, 7.32, 9.635], [1.771, 1.442, 13.284], [9.648, 1.973, 6.56], [4.716, 5.544, 7.821], [1.17, 0.599, 10.914], [10.43, 6.488, 9.277], [6.643, 5.344, 6.16], [5.637, 10.237, 9.083], [2.336, 6.854, 8.477], [2.965, 3.714, 7.703], [6.07, 1.26, 8.714], [5.163, 3.878, 11.666], [4.943, 5.47, 11.63], [10.417, 3.417, 6.77], [4.815, 8.59, 6.764], [0.124, 6.479, 17.215], [9.85, 0.458, 8.803], [4.087, 3.808, 14.559], [8.304, 2.366, 11.44], [9.33, 0.509, 16.191], [2.551, 3.805, 12.411], [3.967, 4.629, 5.497], [7.546, 1.38, 8.067], [0.984, 8.976, 9.368], [7.716, 0.973, 12.009], [3.644, 0.997, 6.978], [3.87, 9.921, 6.548], [9.304, 4.615, 6.54], [3.659, 1.617, 11.628], [1.226, 3.705, 5.788], [9.085, 5.763, 9.743], [9.391, 3.533, 11.658], [8.76, 9.914, 6.721], [3.258, 1.998, 5.732], [0.501, 10.426, 9.707], [8.56, 0.485, 13.281], [5.778, 2.203, 9.956], [8.692, 4.679, 12.674], [0.077, 7.339, 15.858], [2.073, 2.758, 8.655], [1.817, 5.329, 14.394], [3.528, 9.359, 22.541], [9.172, 4.112, 19.126], [8.707, 8.113, 20.695], [1.776, 8.245, 22.826], [1.7, 7.836, 20.62], [1.759, 0.378, 19.917], [1.836, 2.868, 20.611], [3.941, 7.669, 18.372], [8.621, 5.665, 20.224], [5.165, 2.744, 20.505], [5.646, 2.371, 16.864], [1.976, 4.064, 18.669], [3.469, 7.005, 20.207], [9.611, 0.3, 19.085], [10.527, 0.332, 23.929], [8.775, 4.43, 24.355], [5.274, 4.429, 24.362], [5.282, 7.864, 20.703], [8.778, 1.624, 24.304], [1.778, 9.684, 24.353], [6.186, 5.389, 19.007], [0.475, 5.143, 19.647], [3.304, 5.173, 19.692], [10.526, 9.359, 22.54], [8.775, 9.681, 24.355], [5.276, 6.872, 24.305], [3.528, 5.579, 23.931], [10.523, 1.582, 22.344], [3.528, 0.328, 23.932], [1.773, 6.873, 24.298], [9.044, 2.869, 20.67], [1.772, 1.625, 24.302], [0.175, 1.551, 20.25], [10.347, 6.928, 20.294], [3.148, 9.514, 13.399], [7.026, 0.33, 23.931], [3.529, 4.11, 22.54], [8.775, 2.994, 22.829], [3.517, 2.573, 18.472], [7.022, 4.11, 22.542], [3.528, 1.582, 22.349], [5.277, 9.68, 24.358], [3.813, 2.683, 16.2], [7.021, 6.833, 22.349], [4.336, 10.517, 19.191], [7.024, 9.361, 22.539], [10.33, 7.593, 18.361], [10.526, 6.832, 22.345], [8.775, 8.245, 22.829], [7.025, 5.578, 23.933], [3.48, 1.456, 20.211], [1.903, 3.199, 16.631], [8.445, 1.142, 17.794], [1.504, 5.638, 17.312], [5.418, 9.304, 18.122], [1.779, 4.431, 24.355], [3.528, 6.833, 22.348], [5.28, 1.623, 24.307], [9.812, 3.033, 14.964], [8.778, 6.87, 24.299], [5.329, 6.422, 17.34], [7.081, 6.95, 20.21], [10.527, 4.108, 22.54], [5.276, 8.242, 22.83], [1.778, 2.994, 22.828], [10.527, 5.579, 23.928], [1.046, 10.158, 14.855], [5.534, 3.466, 18.655], [6.768, 7.764, 18.374], [5.275, 2.992, 22.832], [7.025, 1.584, 22.347], [6.456, 6.227, 15.774], [1.791, 7.341, 11.105], [4.43, 4.632, 17.228], [0.617, 4.302, 15.705], [3.347, 0.884, 15.39], [10.626, 2.778, 18.546], [7.293, 3.938, 15.239], [1.296, 9.777, 17.61], [5.408, 8.08, 13.847], [0.822, 7.69, 13.499], [7.029, 10.373, 17.709], [9.524, 5.23, 17.119], [8.188, 8.351, 16.08], [5.179, 8.54, 16.325], [3.524, 9.548, 10.865], [7.669, 3.057, 18.2], [10.107, 1.17, 14.434]]}, "run_times": ["melt and quench of 2 cells with the learned potential PET-MAD, 64 runs (161 atoms): 2,143 to 4,355 s each on 4 vCPUs (AMD EPYC, Intel Xeon).", "r²SCAN relaxation, 127 runs (161 atoms): 105 to 1,159 s each on 16 vCPUs (AMD EPYC, Intel Xeon).", "HSE06 single point, 4 runs (161 atoms): 403 to 1,160 s each on 16 vCPUs (AMD EPYC, Intel Xeon)."]}